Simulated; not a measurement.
{"formula": "TiMnCo2", "space_group": "Fm-3m", "property": "optical response and colour of a metal", "method": {"name": "r²SCAN", "program": "dft", "known_error": "In our tests on 21 metals, its reflectance near 633 nm missed the measured one by 4 percentage points in the median, but by 19 to 28 in copper, TiN and AuAl₂, and in an earlier test by 38 in VN."}, "notes": ["The spectrum is that of independent particles, without local fields or spin–orbit coupling. The free electrons' damping isn't calculated, but taken as 0.1 eV. The transitions between bands are smeared by 0.1 eV, and their lifetimes, which would smooth peaks and dips, are left out.", "A reflectance is a flat surface's at normal incidence, and the colour is that of its mirror reflection in daylight. They and ε are means over polarisations. The film is free-standing and has that mean ε, and the sunlight is AM1.5G. The sphere is far smaller than the wavelength, and a value for a range is a mean over photon energy.", "These are the figures of the magnetic order that is given, and can change much with that order. The plasma energy and colour can be far off if the moments are false.", "The lowest plasmon is taken as the first energy at which ε₁ rises through zero with an ε₂ under 2, or under 5 if that zero is sharp. The strongest peak of energy loss can lie far higher. Over 8 eV ε₁ often grazes zero, so the plasmon can be many eV wide, and another zero could have counted. Its energy hasn't been tested against measurement.", "The remaining notes are on the crystal's structure and ground state.", "r²SCAN can give a metal moments that are too large, or that the real one lacks, and can choose the wrong order."], "structure": {"cell": {"a": 5.848}, "sites": [["Ti", "4a", 0, 0, 0], ["Mn", "4b", 0.5, 0.5, 0.5], ["Co", "8c", 0.25, 0.25, 0.25]], "relaxed_in": "r²SCAN", "starting_structure": "a calculated one from the Open Quantum Materials Database"}, "values": {"unscreened_plasma_energy_of_free_electrons_eV": 3.76, "lowest_plasmon_eV": 9.37, "interband_onset_eV": null, "reflectance_percent": {"450 nm": 58, "550 nm": 54, "633 nm": 55, "650 nm": 55}, "permittivity_at_633_nm": {"ε1": 16, "ε2": 28}, "interband_ε2": {"0.5 eV": 41, "0.75 eV": 18, "1 eV": 11, "1.25 eV": 13, "1.5 eV": 15, "2 eV": 28, "3 eV": 29, "5 eV": 7.5}, "colour_CIELAB": {"L*": 79, "a*": 1, "b*": -3, "C*": 3}, "sunlight_absorbed_by_an_opaque_piece_percent": 46, "daylight_through_a_10_nm_film_percent": 15, "absorption_of_a_small_sphere_in_water_um2_per_um3": {"400 to 700 nm": 7.3, "700 to 1350 nm": 3.9}, "mean_interband_ε2_from_800_to_2500_nm": 17}, "ground_state": {"method": "r²SCAN", "program": "dft", "energy_above_hull_meV_per_atom": 0, "magnetic_order": "ferrimagnetic"}, "notes_on_the_results": {"notes": ["The mean ε₁ first rises through zero at 0.93 eV, but with an ε₂ of 13 that is too damped to count as a plasmon. The lowest zero that is sharp, or has little loss, is the plasmon at 9.37 eV.", "Up to 8 eV, the mean ε₂ of the transitions between bands has local peaks of 31 at 2.8 eV and 4.8 at 7.6 eV. It is already over 1 at 0.3 eV, the lowest energy that is looked at, so no onset is given. A clear window, in which it stays under 1 just above the plasmon, is looked for only where the plasmon lies under 5 eV.", "Between 0.5 and 5 eV, a small sphere of it in water absorbs with its most prominent peak at 0.92 eV, where its cross-section for each volume is 7.2 μm² per μm³ and ε is −0.78 + 13i. By 5 eV that cross-section has risen further, to 58. The sphere's plasmon needs ε₁ near −3.5 and a small ε₂."]}, "run_times": {"this_property": ["r²SCAN single point with independent-particle optics (4 atoms, 16×16×16 k-mesh, 72 bands, k·p interpolation between the k-points, spin-polarised): 86 s on 4 vCPUs (AMD EPYC)."]}}